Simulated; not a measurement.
{"formula": "CsCu3O2", "space_group": "P-3m1", "property": "band gap", "method": {"name": "HSE06, without phonons or spin–orbit coupling, but for the values that name the coupling", "program": "our DFT code", "known_error": "In our tests on 80 compounds of Cu or Ag, HSE06 missed the measured gap by 0.35 eV on average, and was usually too narrow."}, "notes": ["HSE06's band edges were sought on its k-mesh, at points where the ground state's bands lie at or near their edges, and where its own levels pointed to a narrower gap. So a place that symmetry doesn't fix is usually taken from those bands, and is only rough.", "Coordinates of k are in the reciprocal axes of the conventional cell."], "values": {"band_gap_eV": 2.79, "gap_type": "indirect", "valence_top_at": "A", "conduction_bottom_at": "M", "least_direct_gap_eV": 2.94, "least_direct_gap_at": "near k = (0, 0, 0.25)", "band_gap_with_spin_orbit_eV": 2.77}, "structure": {"cell": {"a": 5.106, "c": 5.59}, "sites": [["Cs", "1a", 0, 0, 0], ["Cu", "3f", 0.5, 0, 0.5], ["O", "2d", "1/3", "2/3", 0.3047]], "relaxed_in": "r²SCAN", "starting_structure": "a measured one from the Crystallography Open Database"}, "ground_state": {"method": "r²SCAN", "program": "our DFT code", "energy_above_hull_meV_per_atom": 0, "band_gap_eV": 1.74, "magnetic_order": "none"}, "repeats": [{"of": "relaxation and ground state", "report": ["VASP relaxed CsCu₃O₂ again in r²SCAN, from our DFT code's structure but with its own starting spins, with VASP's own PAW files and energies of the elements. Our DFT code's values are in brackets.", "It has space group P-3m1, with a = 5.105 Å (5.106 Å), c = 5.584 Å (5.590 Å), and no atom shifted by more than 0.005 Å within the cell.", "Formation energy: −0.822 eV per atom (−0.818).", "Volume: 21.00 Å³ per atom (21.04).", "Gap in HSE06: 2.78 eV (2.79).", "Gap in r²SCAN: 1.73 eV (1.74).", "For the gap, VASP ran HSE06 on a coarse k-mesh. Its gap is corrected by the change in our DFT code's from that mesh to the ground state's, which is under 0.01 eV."], "run_times": {"this_calculation": ["The learned potential PET-OMat, finite-difference Hessian to precondition DFT's relaxation (6 atoms): 11 s on 4 vCPUs (Intel Xeon).", "Our DFT code, HSE06 single point with band energies (6 atoms, 18 k-points, bands at 3 k-points): 6 s on 16 vCPUs (AMD EPYC)."]}}, {"of": "a study of the band edges with spin–orbit coupling", "report": ["VASP calculated the crystal again in r²SCAN with spin–orbit coupling, self-consistently and with no atom moved. VASP's levels were taken at the k-points of our DFT code's edges. The bands without the coupling are our DFT code's.", "Band gap with the coupling: 1.71 eV, indirect, from A to a point near k = (0, 0, 0.08). At the conduction edge's k-point the direct gap is only 72 meV wider. Here k is in the reciprocal axes of the conventional cell.", "Without the coupling, neither edge is a threefold level that lies clear of the other bands, so no split-off energy is given.", "The crystal has an inversion, which with time reversal keeps every level twofold, so no band's spins are split."]}], "notes_on_the_results": {"notes": ["The gap with spin–orbit coupling is HSE06's, less the 0.02 eV that the coupling takes from the gap in r²SCAN on this structure."]}, "run_times": {"this_property": ["Our DFT code, HSE06 single point with band energies (6 atoms, 100 k-points, bands at 2 k-points): 14 s on 16 vCPUs (AMD EPYC).", "Our DFT code, r²SCAN+SOC single point with band energies (6 atoms, 100 k-points, with a search for the band edges over many further k-points): 8 s on 16 vCPUs (AMD EPYC).", "Together these used 5.9 vCPU-minutes.", "Of these, the runs added for a study of the band edges with spin–orbit coupling (methods run: r²SCAN+SOC) used 2.1 vCPU-minutes.", "A calculation may also rest on runs that weren't added for it."]}}